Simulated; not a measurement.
{"formula": "Ca2Br3Cl", "space_group": "C2/m", "property": "refractive index and optical absorption", "method": {"name": "r²SCAN+rVV10 by independent particles, moved to HSE06's gap, without excitons, local fields, phonons or spin–orbit coupling", "program": "dft", "known_error": "In our tests on 54 crystals with direct gaps over 1.2 eV, it missed the refractive index measured below the gap by 3% on average, while Abbe numbers were about a quarter too high, and absorption near the edge was often only half the measured."}, "notes": ["Local fields would lower the index and the absorption most for light polarised perpendicular to its layers. In our tests on four layered semiconductors, that index less the one within the layers was 0.2 to 0.6 too high, so a large birefringence may be half the real one, and a small one many times too small or of the wrong sign.", "The onsets rest on HSE06's gap, which is too narrow in such halides, and leave out excitons, which lower a real edge and so take back part of that error. In our tests on five, that gap lay from 1.5 eV under the measured edge of absorption to 0.3 above it.", "Coordinates of k are in the reciprocal axes of the conventional cell.", "The remaining notes are on the crystal's structure and ground state.", "The gap of a halide in r²SCAN+rVV10 is typically 25 to 35% too narrow, by our tests."], "caution": "Some of these results are doubtful; see the notes after them.", "structure": {"cell": {"a": 17.119, "b": 4.202, "c": 12.408, "beta": 123.67}, "sites": [["Ca", "4i", 0.1251, 0, 0.3629], ["Ca", "4i", 0.3773, 0, 0.1223], ["Br", "4i", 0.0619, 0, 0.6894], ["Br", "4i", 0.1885, 0, 0.0691], ["Br", "4i", 0.3186, 0, 0.4454], ["Cl", "4i", 0.4403, 0, 0.81]], "relaxed_in": "r²SCAN+rVV10", "starting_structure": "a calculated one from the Alexandria database"}, "values": {"refractive_index_at_long_wavelengths": 1.74, "electronic_permittivity": 3.04, "refractive_index_at_589_nm": 1.77, "refractive_index_at_589_nm_by_polarisation": {"at 13° from c": 1.75, "along b": 1.78, "at 47° from a": 1.78}, "birefringence_at_long_wavelengths": 0.03, "birefringence_at_589_nm": 0.031, "abbe_number": 38, "onset_of_direct_absorption_at_1_per_μm_eV": 6.31, "onset_above_band_gap_eV": 0.43, "onset_of_direct_absorption_at_10_per_μm_eV": 6.6, "direct_absorption_at_589_nm_per_μm": 0, "efficiency_of_an_ideal_solar_cell_0.5_μm_thick_by_direct_absorption_percent": 0.0}, "ground_state": {"method": "r²SCAN+rVV10", "program": "dft", "energy_above_hull_meV_per_atom": 10, "magnetic_order": "none"}, "notes_on_the_results": {"notes": ["Every transition is moved up by 0.80 eV, which makes the least direct gap 6.01 eV, as in HSE06. The band gap in HSE06 is 5.88 eV, and without phonons nothing is absorbed between the two.", "The transition across r²SCAN+rVV10's least direct gap, at a point near k = (0.55, 0, 0.1), is weak: its Kane energy 2|p|²/m is 0.04 eV, as a mean over polarisations. The first transition at that point whose mean Kane energy is 1 eV or more lies 0.65 eV higher.", "Direct absorption that is under 1 per μm, but can still matter in a thick piece, begins at the least direct gap of 6.01 eV.", "Some polarisation reaches 1 per μm at 6.23 eV, and at 6.43 eV all of them do, a spread of 0.20 eV. The first polarisation lies at 6° from c and the last along b, 90° apart.", "Up to 13 eV, the mean ε₂, smoothed by 0.1 eV, has peaks of 4.5 at 7.2 eV and 5.7 at 8.9 eV.", "Spin–orbit coupling, which is left out, narrows the band gap by 0.08 eV, and may move the onsets by as much."]}, "run_times": {"this_property": ["HSE06 single point with band energies (12 atoms, 24 k-points, bands at 4 k-points): 16 s on 16 vCPUs (AMD EPYC).", "r²SCAN+rVV10 single point with independent-particle optics (12 atoms, 54 k-points, 133 bands, k·p interpolation between the k-points): 65 s on 4 vCPUs (AMD EPYC).", "r²SCAN+rVV10 single point with independent-particle optics (12 atoms, 54 k-points, 1 k-point for the optics, 56 empty bands): 29 s on 4 vCPUs (AMD EPYC).", "Together these used 11 vCPU-minutes."]}}